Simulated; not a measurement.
{"formula": "Na2CaNpO4", "space_group": "P2/m", "property": "electric field gradients and quadrupole couplings", "method": {"name": "r²SCAN+U (U = 1 eV on Np)", "program": "dft", "known_error": "In our tests on 74 crystals, none a known magnet or with a U, 83 quadrupole couplings lay typically 10% from the measured ones, but small ones can be far off, and in four salts with nearly degenerate d orbitals Fe's Mössbauer splittings were mostly 1.6 to 3 times too large."}, "notes": ["The gradients are for atoms at rest. Vzz is the tensor's principal value of largest size. A coupling is the size of eQVzz/h, for the isotope's tabulated quadrupole moment Q (Stone, IAEA, INDC(NDS)-0833, 2021). A site's number counts its element's sites in the structure's order.", "Spin–orbit coupling is left out, which can move the gradients at and beside Np. In our tests it moved some heavy elements' by next to nothing, and Bi's in Bi₂Se₃ by over half.", "The gradients are those of the magnetic state, whose order, uneven filling of the orbitals or slight distortion can give a site a gradient or an asymmetry that the structure's symmetry forbids. Where it makes a site's atoms differ, the largest is given. An NQR line leaves out the hyperfine field of that order, which would split it.", "The remaining notes are on the crystal's structure and ground state.", "The ground state's moments on neptunium are the spins alone, without the orbital moments that spin–orbit coupling brings. The real moments on neptunium, and their order, may be quite different, or they may vanish.", "r²SCAN+U can choose the wrong magnetic order, or give one to a crystal that really has none."], "caution": "The crystal's structure or ground state is in some doubt; see the notes after the results.", "structure": {"cell": {"a": 5.819, "b": 3.483, "c": 5.926, "beta": 109.18}, "sites": [["Na", "1a", 0, 0, 0], ["Na", "1f", 0, 0.5, 0.5], ["Ca", "1e", 0.5, 0.5, 0], ["Np", "1g", 0.5, 0, 0.5], ["O", "2m", 0.2872, 0, 0.7438], ["O", "2n", 0.2807, 0.5, 0.2723]], "relaxed_in": "r²SCAN+U (U = 1 eV on Np)", "starting_structure": "a calculated one from the Alexandria database"}, "values": {"sites": {"Na1": {"Vzz_1e21_V_per_m2": 0.076, "asymmetry": 0.35, "Vzz_axis": "at 53° to its shortest bond (to O)", "isotope": "23Na", "quadrupole_coupling_size_MHz": 0.192, "highest_NQR_line_MHz": 0.098}, "Na2": {"Vzz_1e21_V_per_m2": -0.35, "asymmetry": 0.33, "Vzz_axis": "at 21° to its shortest bond (to O)", "isotope": "23Na", "quadrupole_coupling_size_MHz": 0.892, "highest_NQR_line_MHz": 0.454}, "Ca": {"Vzz_1e21_V_per_m2": 2.52, "asymmetry": 0.19, "isotope": "43Ca", "quadrupole_coupling_size_MHz": 2.49, "highest_NQR_line_MHz": 0.532}, "Np": {"Vzz_1e21_V_per_m2": null}, "O1": {"Vzz_1e21_V_per_m2": 0.42, "asymmetry": 0.23, "isotope": "17O", "quadrupole_coupling_size_MHz": 0.262, "highest_NQR_line_MHz": 0.078}, "O2": {"Vzz_1e21_V_per_m2": -1.28, "asymmetry": 0.13, "isotope": "17O", "quadrupole_coupling_size_MHz": 0.79, "highest_NQR_line_MHz": 0.236}}}, "ground_state": {"method": "r²SCAN+U", "program": "dft", "energy_above_hull_meV_per_atom": 9, "magnetic_order": "ferromagnetic", "kind_of_order_is_decided_in_this_method": false}, "notes_on_the_results": {"notes": ["In 10²¹ V/m², Vzz comes out as +34.5 (asymmetry 0.24) at Np. That isn't given as a value, since the f shell may be partly filled, and this calculation can't be relied on for which of its orbitals are filled.", "The remaining notes are on the crystal's structure and ground state.", "The magnetic order is undecided, since the lowest states are too close to rank with confidence.", "The gap depends on the order: in r²SCAN+U and on the same k-points, another state, with opposed spins and no net moment, has a gap that is 0.34 eV wider.", "The electrons with a U may settle in several states, and this is the lowest that a search found in this cell."]}, "run_times": {"this_property": ["r²SCAN+U single point with electric field gradients (8 atoms, 360 k-points, spin-polarised): 24 s on 16 vCPUs (Intel Xeon)."]}}